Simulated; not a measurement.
{"formula": "SrAl2O4", "space_group": "P2_1", "property": "vacancy", "of": {"defect": "Al vacancy", "site": ["Al", "2a", 0.2, 0.323, 0.32], "charge": 0}, "method": {"name": "r²SCAN supercell, relaxed in a fixed cell", "program": "dft", "known_error": "In 25 pure metals the vacancy's energy was 0.3 eV from the measured one on average and up to 1.1 eV off, and five vacancies other than O's in compounds with a gap were 0.2 to 1.1 eV too low; no alloy or metallic compound was checked, and of magnetic compounds only two oxides, whose O vacancies were 0.3 and 0.9 eV too high."}, "notes": ["It is in a supercell of 84 atoms that repeats every 10.2 Å.", "In the compound the chemical potential of Al is at most its element's, and wherever it is lower, the vacancy costs less by as much.", "Only the neutral defect was calculated, though in a crystal with a gap a charged one may cost less.", "An element's sites are numbered in the order in which the structure lists them.", "The remaining notes are on the crystal's structure and ground state.", "The gap in r²SCAN is typically 20 to 30% too narrow, by our tests."], "caution": "Some of these results are doubtful; see the notes after them.", "structure": {"cell": {"a": 5.164, "b": 8.808, "c": 8.445, "beta": 93.5}, "sites": [["Sr", "2a", 0.199, 0, 0.0303], ["Sr", "2a", 0.2516, 0.9929, 0.4898], ["Al", "2a", 0.2, 0.323, 0.32], ["Al", "2a", 0.2222, 0.3247, 0.7082], ["Al", "2a", 0.2713, 0.6547, 0.2], ["Al", "2a", 0.2883, 0.662, 0.8099], ["O", "2a", 0.0623, 0.1985, 0.8287], ["O", "2a", 0.0979, 0.8276, 0.7941], ["O", "2a", 0.1016, 0.5093, 0.7322], ["O", "2a", 0.1181, 0.275, 0.5131], ["O", "2a", 0.3439, 0.5027, 0.3282], ["O", "2a", 0.3541, 0.6064, 0.0082], ["O", "2a", 0.4083, 0.1769, 0.2687], ["O", "2a", 0.4369, 0.8218, 0.2639]], "relaxed_in": "r²SCAN", "starting_structure": "a measured one from the Crystallography Open Database"}, "values": {"formation_energy_with_its_atom_put_in_its_element_eV": 12.44, "the_same_with_no_atom_moved_eV": 13.84, "element_as": "fcc Al (space group Fm-3m)", "change_of_net_moment_muB": 1.0}, "ground_state": {"method": "r²SCAN", "program": "dft", "energy_above_hull_meV_per_atom": 0, "magnetic_order": "none"}, "notes_on_the_results": {"notes": ["Of the sites that DFT relaxed, the cheapest is Al1.", "Relaxing moves the nearest atoms: 4 O by between 0.50 Å inwards and 0.46 Å outwards. That counts only the distance from the site, and the whole move is up to 1.43 Å. The distances that shorten by 0.4 Å or more, to under 3.6 Å, are 2 O–Sr from 3.05 to 2.56 Å, 1 O–Sr from 3.57 to 2.56 Å, 1 O–Sr from 3.78 to 2.81 Å, 1 O–Sr from 3.57 to 2.88 Å, 1 O–O from 2.84 to 1.47 Å, 1 O–Sr from 3.52 to 3.04 Å and 6 more, which may include new bonds. Further out, 2 O move by 1.1 to 1.4 Å.", "The crystal's gap in r²SCAN is 4.92 eV, and the vacancy leaves 3.0 electrons in it, about 0.5 eV above the valence band, and 1.0 empty states in it, about 0.9 eV above the valence band. Further filled levels lie up to about 0.1 eV above the valence band.", "Many real oxides, nitrides and halides trap a hole on one or two anions beside a cation's vacancy, and a functional without exact exchange tends to spread it. So such a vacancy's empty levels may lie much deeper in the gap, and nothing here shows that it is a shallow acceptor.", "A learned potential (PET-OMat) gave DFT its first guesses. It also pushed the atoms around this vacancy to look for other minima, and the lowest that it reached in that way led DFT to the same energy as another starting structure. From the undistorted crystal, DFT reached the same energy. 12 further starting structures for DFT, on three of the sites, had a new bond between two of the vacancy's anions. Those gave no clearly lower form. Also relaxed: Al4 from a pushed guess, 0.05 eV higher (its largest move is O's 1.05 Å, its shortest new contact is O–O at 1.50 Å and its highest filled level lies about 0.8 eV above the valence band); Al1 from a starting structure with bonded anions, 0.11 eV higher (its largest move is O's 1.28 Å, its shortest new contact is O–O at 1.48 Å and its highest filled level lies about 0.9 eV above the valence band); Al2 from a pushed guess, 0.26 eV higher (its largest move is O's 1.43 Å, its shortest new contact is O–O at 1.50 Å and its highest filled level lies about 1.0 eV above the valence band); Al3 from a pushed guess, 0.35 eV higher; Al4 from a starting structure with bonded anions, 0.58 eV higher; Al2 from the undistorted crystal, 0.64 eV higher; Al4 from a starting structure with bonded anions, 0.64 eV higher; Al3 from the undistorted crystal, 0.74 eV higher; Al2 from a starting structure with bonded anions, 0.74 eV higher; Al4 from a starting structure with bonded anions, 0.77 eV higher; Al1 from a starting structure with bonded anions, 0.81 eV higher; Al2 from a starting structure with bonded anions, 0.89 eV higher; and 2 more."]}, "run_times": {"this_property": ["The learned potential PET-OMat, relaxations of a supercell with a vacancy (83 atoms, 4 defect positions): 2.1 min on 16 vCPUs (Intel Xeon).", "r²SCAN relaxation in a fixed cell, 43 runs (8 k-points): from 43 s (83 atoms, 6 steps) to 3.5 min (83 atoms, spin-polarised, 14 steps) on 16 vCPUs, summing to 69 min.", "r²SCAN single point, 51 runs: from 15 s (28 atoms, 54 k-points) to 2.2 min (83 atoms, 18 k-points, spin-polarised) on 16 vCPUs, summing to 50 min.", "r²SCAN single point (28 atoms, 24 k-points): 15 s on 4 vCPUs (AMD EPYC).", "Together these used 32 vCPU-hours.", "Its runs, timed or not, include those on the perfect crystal, but not any shared ones behind its element's energy."]}}